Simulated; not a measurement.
{"step": "acac* + NH3* → Hacac* + NH2*", "abbreviations": {"Hacac": "acetylacetone (enol), C5H8O2", "acac": "acetylacetonate, C5H7O2"}, "face": "Ir(111)", "about": "Part of a network of reactions for the thermal atomic layer deposition of Ir on itself. The slab was cut from the crystal at rev-vdW-DF2's lattice (a = 3.859 Å), and is 11.1 Å thick, with its lowest 67% of atoms held. In rev-vdW-DF2's tests of this slab with Cl, CO and an adatom, a finer k-mesh than the energies' moved an energy of adsorption by up to 0.02 eV (1.0%), a wider cell (where the site was the same) by 0.05 eV (2.3%), and more held layers by 0.06 eV (2.9%), where the percentages are of those energies' mean size.", "method": "Plane-wave PAW DFT in our DFT code. rev-vdW-DF2 made the structures and vibrations, from starts that learned potentials proposed, and r²SCAN+rVV10, optB88-vdW and RPBE are single points on those structures. optB88-vdW is close kin to rev-vdW-DF2, so their agreement shows little, and RPBE has no dispersion, so it binds large fragments too weakly. A star marks what is adsorbed. Each fragment is alone in its cell on a clean face, where a film that grows is crowded and rough. Energies are electronic, with no zero-point energy unless they say so. The slab is Ir96, with its lowest 64 atoms held, in a cell of 1.03 nm² by 30 Å, with a dipole correction. Its k-mesh is 2×2 shifted for structures and 3×3 shifted for energies, which are extrapolated from a Gaussian smearing of 0.2 eV. Each energy had a search for lower electronic states. rev-vdW-DF2's also tested for a magnet, and the other methods have spin only where it found one. Wavenumbers are with the slab held still, so by the reduced mass the stretch of a bond to one of its atoms is too low, by up to about half where that atom is much the lighter. Reactants and products are each at their lowest found, and apart, from runs that aren't among those timed here. Atoms count as bonded within 1.22 times the sum of their covalent radii plus 0.1 Å, and hollows of different stacking aren't told apart.", "search": "The learned potential PET-MAD began 18 scans and 40 guesses with the bonds half made, and refined the lowest, which it also tried at 24 other places. Another learned potential climbed from 32 copies of the lowest tops. DFT tried 3 of the lowest paths, and a lower one may exist. Moves between sites and conformers are taken to be faster than the step. One calculator jumped between all these structures, which is the likely cause of any warning on its trajectory's energy.", "known_errors": ["Against 15 barriers of small molecules on Ru, Rh, Ir and NiAl, derived from measurements (three are those of functionals that match molecular beams, one of them RPBE), the mean absolute error was 0.41 eV (46% of the mean size) in rev-vdW-DF2, 0.50 (55%) in r²SCAN+rVV10, 0.35 (39%) in optB88-vdW and 0.16 (18%) in RPBE. On average rev-vdW-DF2 put the 7 from the gas 0.56 eV (77%) too low, the 5 splittings on the surface 0.29 eV (31%) too low and the 3 recombinations 0.28 eV (22%) too high. In rev-vdW-DF2, 29 differences between them of over 0.2 eV (0.87 on average) were 58% off, and 86% had the right sign. So rev-vdW-DF2 missed our pass mark (0.2 eV and 25%, with differences under 50% off and 85% right in sign). RPBE met it. Trends between faces are barely tested. No measured case had a halogen, a precursor or a large ligand, or was on Mo or a silicide.", "A random 162 steps were searched again on PET-MAD alone, about three times as hard and from another seed. In rev-vdW-DF2 its top was over 0.1 eV lower (about 14% of a typical barrier) in 24, and that much higher in 11. Only 10 of the lower ones were converged saddles that lead to the products, and those were at most 0.5 eV lower.", "As a test of the program alone, VASP made r²SCAN+rVV10 single points on the same structures for 1099 steps of smaller fragments without spin. Its barriers differed from our DFT code's by a mean 0.004 eV (0.6% of their mean size), and by at most 0.03."], "outcome": "The top is a saddle that was converged on DFT's forces, with a negative curvature along its mode. DFT relaxations from its two sides gave the structures before and after it. Those could stop at 0.05 eV/Å, so either may be a shelf and no true minimum.", "top_above_the_reactants_eV": {"rev-vdW-DF2": 1.02, "r²SCAN+rVV10": 1.02, "optB88-vdW": 1.04, "RPBE": 1.31, "range": "0.29 eV, 26% of their mean size (0.02 eV without RPBE)"}, "reaction_energy_eV": {"rev-vdW-DF2": 0.41, "r²SCAN+rVV10": 0.37, "optB88-vdW": 0.45, "RPBE": 0.58, "range": "0.21 eV, 46% of their mean size (0.08 eV without RPBE)", "signs": "agree"}, "rates": {"about": "By transition-state theory, at kT/h over the highest in free energy of the top and the two sides, with no tunnelling, diffusion or count of equivalent paths. Where two fragments meet, a constant is per site, and is to be multiplied by both coverages. The adsorbate's atoms vibrate harmonically on a rigid slab, with imaginary modes and those under 50 cm⁻¹ raised to that, which understates the entropy of what is loosely bound.", "°C": [200, 300, 400], "forward": {"rev-vdW-DF2_zero_point_change_to_the_top_eV": -0.08, "rev-vdW-DF2_prefactor_over_the_top_at_300_°C_per_s": "2.5e+11", "log10_rate_constant_per_s": {"rev-vdW-DF2": [1.4, 3.2, 4.4], "r²SCAN+rVV10": [1.4, 3.2, 4.4], "optB88-vdW": [1.2, 3.0, 4.2], "RPBE": [-1.7, 0.6, 2.2], "range": [3.1, 2.6, 2.2], "range_without_RPBE": [0.2, 0.2, 0.2]}}, "backward": {"rev-vdW-DF2_zero_point_change_to_the_top_eV": -0.08, "rev-vdW-DF2_prefactor_over_the_top_at_300_°C_per_s": "2.6e+12", "log10_rate_constant_per_s": {"rev-vdW-DF2": [6.8, 7.8, 8.5], "r²SCAN+rVV10": [6.3, 7.4, 8.2], "optB88-vdW": [6.9, 7.9, 8.6], "RPBE": [5.5, 6.7, 7.6], "range": [1.4, 1.2, 1.0], "range_without_RPBE": [0.6, 0.5, 0.4]}}}, "in_rev-vdW-DF2": {"apart": {"acac*": "O to 1 Ir (×2); C to 1 Ir (×2)", "NH3*": "N to 1 Ir", "Hacac*": "O to 1 Ir (×2); C to 1 Ir (×2)", "NH2*": "N to 2 Ir"}, "along_the_path": {"before": {"eV_against_the_top_on_the_structures_mesh": -1.0, "parting_N15–H18_Å": 1.04, "forming_O6–H18_Å": 1.88, "bonded": "C to 1 Ir (×3); O to 1 Ir (×2); N to 1 Ir"}, "top": {"eV_against_the_top_on_the_structures_mesh": 0.0, "parting_N15–H18_Å": 2.09, "forming_O6–H18_Å": 1.01, "bonded": "C to 1 Ir (×3); O to 1 Ir (×2); N to 1 Ir"}, "after": {"eV_against_the_top_on_the_structures_mesh": -0.01, "parting_N15–H18_Å": 2.5, "forming_O6–H18_Å": 1.01, "bonded": "C to 1 Ir (×3); O to 1 Ir (×2); N to 1 Ir"}}, "at_the_top": {"bonds_to_the_slab_Å": {"C5–Ir(s)": [2.17], "O6–Ir(s)": [2.28], "C7–Ir(s)": [2.17], "C9–Ir(s)": [2.21], "O14–Ir(s)": [2.03], "N15–Ir(s)": [2.01]}, "own_bonds_Å": {"C1–C5": 1.51, "C5–O6": 1.43, "C5–C7": 1.44, "C7–C9": 1.49, "C9–C10": 1.52, "C9–O14": 1.39}, "bader_charge_e": -0.67, "bader_charges_e": {"C1": 0.04, "C5": 0.38, "O6": -1.04, "C7": -0.07, "C9": 0.47, "C10": 0.03, "O14": -0.97, "N15": -0.98}, "work_function_eV": {"clean": 5.75, "with_it": 4.53}, "d_band_centre_of_the_bonded_atoms_when_clean_eV": -2.13, "largest_move_of_a_slab_atom_Å": 0.19, "wavenumbers_cm-1": "152i 116 126 137 142 188 208 220 243 259 268 289 315 335 372 426 443 470 528 585 609 639 745 829 834 868 901 919 978 998 1007 1023 1058 1160 1174 1236 1340 1353 1386 1401 1414 1420 1421 1470 2900 2911 2954 2997 3023 3028 3033 3043 3341 3449", "structure_Å": "C1 0.00 0.00 2.97; H2 -1.01 0.26 2.60; H3 0.05 0.29 4.03; H4 0.14 -1.09 2.88; C5 1.07 0.75 2.21; O6 0.74 2.14 2.21; C7 2.41 0.22 2.18; H8 2.50 -0.79 2.61; C9 3.68 0.99 2.10; C10 4.70 0.71 3.19; H11 5.64 1.23 2.97; H12 4.90 -0.37 3.26; H13 4.31 1.07 4.15; O14 3.42 2.35 1.97; N15 1.68 4.80 2.12; H16 0.92 5.32 2.58; H17 2.57 5.08 2.54; H18 1.55 2.73 2.32; Ir(s) 1.58 0.18 0.18; Ir(s) 0.23 2.59 0.03; Ir(s) 4.37 0.26 0.14; Ir(s) 3.08 2.63 -0.01; Ir(s) 1.65 4.97 0.12"}}, "run_times": ["a search for a fragment's poses with the learned potential PET-MAD (110 atoms): 351 s on 16 vCPUs (AMD EPYC).", "a search for a step's saddles with the learned potential PET-MAD (114 atoms): 1,609 s on 16 vCPUs (AMD EPYC).", "rev-vdW-DF2 search for a saddle and its ends in our DFT code, with the learned potential PET-MAD choosing the steps (114 atoms): 1,246 s on 16 vCPUs (AMD EPYC).", "rev-vdW-DF2 relaxation of a slab in our DFT code (96 atoms): 58 s on 16 vCPUs (AMD EPYC).", "rev-vdW-DF2 single point on a slab in our DFT code, with a search for lower electronic states, 3 runs (96 to 114 atoms): 37 to 456 s each on 16 vCPUs (AMD EPYC).", "r²SCAN+rVV10 single point on a slab in our DFT code, with a search for lower electronic states, 2 runs (96 to 114 atoms): 237 to 276 s each on 16 vCPUs (AMD EPYC).", "optB88-vdW single point on a slab in our DFT code, with a search for lower electronic states, 2 runs (96 to 114 atoms): 70 to 91 s each on 16 vCPUs (AMD EPYC).", "RPBE single point on a slab in our DFT code, with a search for lower electronic states, 2 runs (96 to 114 atoms): 52 to 62 s each on 16 vCPUs (AMD EPYC).", "searches for saddles and their ends with a learned potential, and not DFT (114 atoms): 29 s on one shared H100.", "rev-vdW-DF2 force constants of an adsorbate by finite differences in our DFT code, 3 runs (114 atoms): 857 to 1,115 s each on 16 vCPUs (AMD EPYC)."]}